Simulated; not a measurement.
{"formula": "Ge2As2Te5", "space_group": "P-3m1", "property": "point defect", "of": {"defect": "As vacancy"}, "method": {"name": "r²SCAN+rVV10 supercell at one k-point, searched from several starting structures in PBEsol, corrected for its size, and set against HSE06's band edges", "program": "VASP 6.6.1, with our DFT code for the band edges and the permittivity, and pydefect 0.10.1 for the correction", "known_error": "This sort of defect wasn't checked systematically, but donors' levels deeper than 0.1 eV were 0.4 eV from measured ones on average, and anion vacancies' 0.6 eV; formation energies were 0.5 eV off for Schottky and Frenkel pairs, nearly all in halides, and a like calculation of neutral oxygen vacancies was 0.8 eV off."}, "notes": ["At a charge of −1 or above, the vacancy's holes can bond the anions around it in many ways. So further starting structures brought those anions together, or moved one towards the empty site. The most promising new structures, if any, were also relaxed in r²SCAN+rVV10, and count where it finds them clearly lower. A still lower one isn't ruled out.", "Only the nearest neighbours are listed, so longer bonds may be left out.", "The remaining notes are on the crystal's structure and ground state.", "The ground state's two gaps alone don't show whether spin–orbit coupling has inverted the bands.", "With spin–orbit coupling a gap in r²SCAN+rVV10 is usually too narrow, unless the bands are inverted, so it needn't be nearer the real one than the gap without."], "caution": "Some of these results are doubtful; see the notes after them.", "values": {"host_band_gap_eV": 0.48, "stable_charges": [0, -1, -2, -3], "transition_levels": [{"charges": "0/-1", "above_valence_band_eV": 0.0, "below_conduction_band_eV": 0.48, "kind": "shallow acceptor"}, {"charges": "-1/-2", "above_valence_band_eV": 0.0, "below_conduction_band_eV": 0.48, "kind": "shallow acceptor"}, {"charges": "-2/-3", "above_valence_band_eV": 0.01, "below_conduction_band_eV": 0.47, "kind": "shallow acceptor"}], "formation_energy_with_fermi_level_at_valence_band_top_eV": {"+1": 0.4, "0": 0.0, "-1": 0.0, "-2": 0.01, "-3": 0.01}, "formation_energy_with_fermi_level_in_mid_gap_eV": -0.71, "growth_for_these_energies": {"favours_the_defect": "most", "chemical_potentials_from_elements_at_0_K_eV": {"As": -0.02}, "in_equilibrium_with": ["the phases into which the crystal would decompose, in its place", "elemental Te", "solid GeAs₂ from the Materials Project", "solid GeTe from Alexandria"]}}, "structure": {"cell": {"a": 4.117, "c": 16.731}, "sites": [["Ge", "2d", "1/3", "2/3", 0.1054], ["As", "2c", 0, 0, 0.3182], ["Te", "1a", 0, 0, 0], ["Te", "2d", "1/3", "2/3", 0.4103], ["Te", "2d", "1/3", "2/3", 0.7925]], "relaxed_in": "r²SCAN+rVV10", "starting_structure": "a calculated one from the Materials Project"}, "ground_state": {"method": "r²SCAN+rVV10", "program": "our DFT code", "energy_above_hull_meV_per_atom": 30, "magnetic_order": "none"}, "notes_on_the_results": {"notes": ["Charges from +1 to −3 were calculated, in a supercell of 63 atoms whose images lie 10.9 Å apart. There, at one mean-value k-point, away from Γ, VASP relaxed 19 defect structures with PBEsol, and then, with r²SCAN+rVV10, the best at each charge that the defect held. A relaxation stops, often at its first step in the second functional, once it is predicted to gain under 4 meV more in the first or 8 meV in the second, and that gain is counted. One that runs out of steps may have up to 50 meV left. The size correction (after Kumagai and Oba) uses a static permittivity taken as 96 to over 200 by axis. In our DFT code's perturbation theory with r²SCAN a polar vibration is imaginary, at 83i cm⁻¹, perhaps only for want of k-points, and that vibration is taken as real and very soft. That functional gives this crystal a direct gap of only 0.40 eV, so the permittivity is a rough one, from a coarse k-mesh that avoids the points of high symmetry.", "Aligned by the mean electrostatic potential, HSE06's valence-band top lies 0.09 eV below r²SCAN+rVV10's, and its conduction-band bottom 0.12 eV above r²SCAN+rVV10's, whose gap is 0.27 eV with the supercell's settings. These values leave out spin–orbit coupling, which narrows the ground state's gap by 0.11 eV. Unless it is said below, a deep level stays put while those edges move, so its depth changes by that edge's shift.", "The level (0/−1) is shallow: no deeper state of its hole was found by a search that began in PBEsol, and a hydrogen-like model with a calculated band mass of 0.19 free-electron masses binds it by under 0.01 eV. The level (−1/−2) is shallow: no deeper state of its hole was found by a search that began in PBEsol, and a hydrogen-like model with a calculated band mass of 0.19 free-electron masses binds it by under 0.01 eV. The level (−2/−3) is shallow: no deeper state of its hole was found by a search that began in PBEsol, and a hydrogen-like model with a calculated band mass of 0.19 free-electron masses binds it by under 0.01 eV. No positive state was found to be stable in the gap (though the crossing (+1/−3) lies only 0.10 eV inside the valence band).", "At a charge of −3, its 6 nearest Te (at first 2.83 to 3.01 Å away) move by under 0.05 Å on average.", "At a charge of +1 it or the atoms near it can rearrange, but the best such structure that was found misses being stable by 0.40 eV where it comes nearest: one Te atom nearby moves 2.4 Å, into the empty site, and then has 5 Te at 2.90 to 3.46 Å.", "These energies put the crystal 30 meV per atom above its competing phases of other formulas, which is within the functional's error, so it is taken as level with them, which narrows the chemical potentials' range or fixes them.", "With the Fermi level less than 0.48 eV below the conduction-band bottom its energy is below zero, so it would form until it had pushed the Fermi level back.", "The remaining notes are on the crystal's structure and ground state.", "In r²SCAN+rVV10, a gap as narrow as this crystal's is often half the real one, or less."]}, "run_times": {"this_property": ["Our DFT code, r²SCAN single point, 2 runs (9 atoms): 8 s (72 k-points) and 12 s (225 k-points) on 4 vCPUs (AMD EPYC).", "Our DFT code, r²SCAN single point with band energies, 2 runs (9 atoms, 144 k-points): 7 s (bands at 101 k-points) and 8 s (bands at 96 k-points) on 16 vCPUs (AMD EPYC).", "Our DFT code, r²SCAN single point with band energies, 3 runs (9 atoms): from 8 s (98 k-points, bands at 4 k-points) to 14 s (144 k-points, bands at 36 k-points) on 4 vCPUs (AMD EPYC), summing to 34 s.", "Our DFT code, HSE06 single point with band energies, 4 runs (9 atoms, 98 k-points): from 2.8 min (bands at 7 k-points) to 5.6 min (bands at 20 k-points) on 16 vCPUs (AMD EPYC), summing to 18 min.", "Our DFT code, r²SCAN DFPT permittivity and Born charges with their ground state (9 atoms, 36 k-points): 8.5 min on 4 vCPUs (AMD EPYC).", "Our DFT code, r²SCAN DFPT Γ-point phonons with their ground state (9 atoms, 36 k-points): 7.0 min on 16 vCPUs (Intel Xeon).", "pydefect, finite-size charge corrections, 20 runs: 2 to 4 s each on 4 vCPUs (AMD EPYC), summing to 54 s.", "Its runs, timed or not, include those on the perfect crystal, and any on an element, but not those behind its hull of competing phases."]}}